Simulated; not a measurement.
{"formula": "SeS", "space_group": "P1", "property": "band gap under pressure", "method": {"name": "r²SCAN+rVV10, from cells of slightly less and more volume with the shape and atoms relaxed, at 0 K", "program": "dft", "known_error": "In our tests of r²SCAN on nine mostly stiff crystals without moments, the gap's dE/d ln V was on average 1.0 eV from the measured one and its dE/dP 7 meV per GPa, though a soft crystal's error per GPa can be many times that."}, "notes": ["Its molecules, chains or layers are only weakly bound to one another, so the modulus, and any slope per GPa, is rough.", "The remaining notes are on the crystal's structure and ground state.", "The gap in r²SCAN+rVV10 is typically 20 to 30% too narrow, by our tests."], "values": {"gap_slope_with_pressure_meV_per_GPa": -195, "gap_slope_with_log_volume_eV": 2.43, "least_direct_gap_slope_with_log_volume_eV": 2.72, "hydrostatic_bulk_modulus_GPa": 12.5}, "structure": {"cell": {"a": 4.273, "b": 4.34, "c": 9.434, "alpha": 89.98, "beta": 90.27, "gamma": 118.15}, "sites": [["Se", "1a", 0, 0, 0], ["Se", "1a", 0.0042, 0.0058, 0.5108], ["Se", "1a", 0.7728, 0.2282, 0.1783], ["S", "1a", 0.5772, 0.8123, 0.8314], ["S", "1a", 0.5829, 0.811, 0.3437], ["S", "1a", 0.7697, 0.1977, 0.6795]], "relaxed_in": "r²SCAN+rVV10", "starting_structure": "a guess, made by putting other elements into another crystal's structure, and relaxing or resizing it with learned potentials"}, "ground_state": {"method": "r²SCAN+rVV10", "program": "dft", "energy_above_hull_meV_per_atom": 42, "band_gap_eV": 1.6, "magnetic_order": "none"}, "notes_on_the_results": {"notes": ["With 2% less and more volume (steps of 0.02 in ln V), and the shape and atoms relaxed, the pressure changes by +0.27 and −0.23 GPa, which is a bulk modulus of 12.5 GPa. Each 1% of volume changes a by 0.52%, b by 0.52% and c by −0.05%, and the angles too.", "The r²SCAN+rVV10 gap changes by −49 meV when squeezed and by +49 meV when stretched, so dE/d ln V is 2.43 eV and dE/dP is −194.7 meV per GPa.", "The least direct gap changes by −55 meV when squeezed and by +54 meV when stretched, so its dE/d ln V is 2.72 eV and its dE/dP is −218.0 meV per GPa."]}, "run_times": {"this_property": ["r²SCAN+rVV10 relaxation in a fixed cell, 9 runs (6 atoms, 252 k-points): from 9 s (1 step) to 29 s (5 steps) on 16 vCPUs (AMD EPYC), summing to 3.0 min.", "r²SCAN+rVV10 single point with band energies, 3 runs (6 atoms, bands at 110 k-points): from 14 s to 16 s (both of those: 60 k-points) on 4 vCPUs (AMD EPYC), summing to 46 s.", "Together these used 51 vCPU-minutes."]}}